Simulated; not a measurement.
{"material": "amorphous Co₆₇B₃₃", "nominal_atomic_percent": {"B": 33.0, "Co": 67.0}, "how_its_cells_were_made": "The learned potential PET-OMat-S 1.0 cooled 4 melts of about 100 atoms (starting temperature 2400 to 2600 K) at 67 to 71 K/ps, with its pressure corrected to DFT's, to 45% of their starting temperature, and then to 300 K in a few ps. VASP, in r²SCAN at one k-point, with collinear spin from a ferromagnetic start, then relaxed each glass's atoms and volume at 0 K. So fast a quench leaves more disorder than a real glass has, and the composition may really crystallise or unmix.", "cell": "Number 4 of 4. One cell's values scatter about the glass's.", "atoms_in_the_cell": {"B": 33, "Co": 67}, "structure": {"method": "A learned potential's quench, relaxed in r²SCAN by VASP.", "cubic_cell_side_angstrom": 9.655, "positions_angstrom": {"B": [[8.62, 4.01, 9.47], [1.76, 5.28, 0.13], [3.67, 6.52, 4.76], [2.06, 6.02, 1.77], [6.04, 1.1, 2.0], [1.14, 2.21, 2.28], [7.52, 4.34, 8.08], [2.9, 2.14, 2.77], [2.08, 9.09, 1.62], [6.97, 4.34, 3.98], [3.03, 9.26, 4.51], [3.47, 9.49, 0.55], [2.72, 3.67, 9.43], [4.08, 6.46, 8.28], [5.37, 7.46, 7.59], [4.62, 3.7, 0.38], [0.37, 7.12, 4.82], [0.16, 3.68, 2.73], [1.66, 1.32, 5.34], [1.78, 8.42, 7.19], [4.63, 3.84, 6.6], [3.61, 3.63, 3.47], [5.01, 6.75, 2.09], [3.39, 0.83, 8.7], [1.5, 4.38, 5.78], [7.97, 4.04, 1.49], [9.56, 0.99, 5.3], [7.87, 8.41, 6.88], [8.24, 3.47, 6.63], [4.57, 9.55, 5.31], [0.03, 0.93, 9.23], [6.68, 6.66, 1.77], [6.58, 1.39, 8.48]], "Co": [[5.11, 0.95, 0.17], [9.3, 2.53, 1.0], [8.07, 7.87, 1.06], [2.0, 6.83, 8.38], [3.96, 8.51, 8.53], [8.39, 9.1, 4.96], [1.6, 2.06, 8.37], [1.25, 8.89, 5.28], [5.57, 6.94, 0.01], [0.33, 0.42, 7.18], [9.25, 1.71, 3.48], [8.92, 8.68, 8.78], [3.61, 5.65, 2.95], [6.32, 2.82, 7.16], [5.41, 3.24, 4.65], [8.57, 2.38, 8.31], [1.09, 5.44, 3.58], [4.14, 2.67, 8.36], [7.56, 2.23, 5.09], [4.73, 2.65, 2.09], [9.47, 5.2, 6.63], [2.1, 7.65, 3.35], [6.89, 4.77, 5.98], [6.58, 3.03, 0.19], [1.69, 9.29, 9.1], [4.55, 8.05, 3.74], [6.95, 7.86, 3.45], [3.66, 1.57, 4.59], [2.73, 2.79, 6.42], [4.02, 0.32, 2.44], [1.74, 0.56, 3.28], [1.88, 6.4, 5.83], [7.59, 0.72, 6.82], [3.69, 5.44, 0.37], [8.07, 6.64, 5.13], [3.62, 8.01, 6.14], [2.8, 0.47, 6.81], [7.65, 0.75, 0.41], [3.39, 4.61, 5.12], [2.28, 3.91, 1.83], [0.19, 0.14, 1.43], [3.05, 4.83, 7.64], [7.42, 5.53, 0.21], [5.5, 4.82, 8.37], [5.75, 5.93, 4.14], [8.91, 4.1, 4.55], [0.91, 7.47, 0.98], [2.54, 1.64, 0.84], [4.91, 5.98, 6.37], [5.12, 0.64, 7.14], [7.8, 0.2, 2.65], [5.83, 8.72, 1.54], [3.45, 7.66, 1.29], [1.64, 3.05, 4.15], [9.63, 7.54, 6.82], [7.15, 2.7, 2.71], [6.02, 0.61, 4.15], [0.74, 4.18, 8.5], [8.04, 5.62, 2.83], [5.81, 4.77, 1.92], [6.13, 8.23, 5.84], [0.34, 2.71, 6.28], [0.13, 5.05, 1.24], [6.52, 8.86, 8.55], [7.28, 6.6, 7.57], [9.35, 7.8, 3.08], [9.33, 6.31, 8.88]]}}, "density": {"method": "The volume that VASP's r²SCAN gave after the learned potential's quench.", "known_error": "Against 31 measured amorphous metals it was 3% high on average, and its root-mean-square error in a change was 9%.", "g_per_cm3": 7.94}}